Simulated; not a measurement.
{"formula": "SrCa2", "space_group": "P-3m1", "property": "Bader charges", "method": {"name": "r²SCAN, with Bader's analysis of the density", "program": "our DFT code", "known_error": "In our tests on over 100 crystals, our DFT code's and VASP's mean charges of an element differed by 0.01 e in the median, and by about 0.3 e at most, in perchlorates, where our DFT code's match a calculation with all the electrons."}, "notes": ["A Bader charge is not an oxidation state: in a salt it's usually smaller, and in an alloy it also counts how the atoms share the space.", "Our own script averages the atoms' charges, and gives any maximum of the density on a bond between two like atoms of a non-metal or metalloid to those atoms.", "Electrons between the atoms, as in an electride, count as an atom's unless the density has a maximum there."], "caution": "The crystal's structure or ground state is in some doubt; see the notes after the results.", "values": {"mean_charges_e": {"Sr": 0.49, "Ca": -0.24}, "mean_basin_volumes_Å3": {"Sr": 40.3, "Ca": 50.9}}, "structure": {"cell": {"a": 4.067, "c": 9.914}, "sites": [["Sr", "1a", 0, 0, 0], ["Ca", "2d", "1/3", "2/3", 0.3409]], "relaxed_in": "r²SCAN", "starting_structure": "a calculated one from the Alexandria database"}, "ground_state": {"method": "r²SCAN", "program": "our DFT code", "energy_above_hull_meV_per_atom": 30, "magnetic_order": "ferromagnetic", "kind_of_order_is_decided_in_this_method": false}, "notes_on_the_results": {"notes": ["The remaining notes are on the crystal's structure and ground state.", "Another structure of this formula, one built by analogy in space group P-62m, lies 29 meV per atom below the crystal.", "The magnetic order is undecided, since a rougher run with opposed spins, which are slight within the atomic spheres, ended near or below parallel spins and wasn't followed up. DFT often gives a metal weak moments that the real one lacks, so this one's may not be real."]}, "run_times": {"this_property": ["Our DFT code, r²SCAN single point with Bader charges, 2 runs (3 atoms, 1,792 k-points, spin-polarised): 60 s to 2.7 min each on 4 vCPUs (AMD EPYC)."]}}